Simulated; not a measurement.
{"formula": "Rb2Nb6VCl18", "space_group": "R-3", "property": "relaxed structure and formation energy", "method": {"name": "r²SCAN+U (U = 1 eV on V)", "program": "dft", "known_error": "On oxides and halides with a U in our tests, it missed measured formation enthalpies by 0.03 eV per atom and volumes by 1% on average. Its competing phases and elements may have used any of our builds. Put on one zero, their energies agreed within 0.13 meV per atom in nine of ten, but about one magnetic run in fifty ended in another state."}, "notes": ["A learned potential took the relaxation's first steps, and DFT finished it. No distortion of lower symmetry was looked for, except any that an order of spins or orbitals brings, so the crystal may be unstable against one.", "The hull is built from a list of measured and predicted phases of these elements, in the same method. Most of those were relaxed by a learned potential and then loosely by DFT, which in a few left the potential's cell as it was.", "The energies of the metals with a U, and of O₂, F₂ and Cl₂, each have a shift that is fitted to measured formation enthalpies.", "A label such as Cl1 counts that element's sites, in the structure's order.", "The formation energy is relative to bcc Rb, bcc Nb, V's fitted energy and Cl₂'s fitted energy.", "Our list of phases has no other structure of this formula, so none was compared.", "In our tests on five chlorides and bromides, the gap in r²SCAN with a U was up to 1.5 eV too narrow.", "r²SCAN+U can choose the wrong magnetic order, or give one to a crystal that really has none."], "caution": "Some of these results are doubtful; see the notes after them.", "structure": {"cell": {"a": 9.256, "c": 25.409}, "sites": [["Rb", "6c", 0, 0, 0.277], ["Nb", "18f", 0.045, 0.2009, 0.5469], ["V", "3a", 0, 0, 0], ["Cl", "18f", 0.0242, 0.2374, 0.9418], ["Cl", "18f", 0.0471, 0.2469, 0.1672], ["Cl", "18f", 0.0521, 0.2364, 0.3894]], "relaxed_in": "r²SCAN+U (U = 1 eV on V)", "before_relaxation": {"source": "a calculated one from the Materials Cloud three-dimensional crystals database, as copied in the data set Massive Atomic Diversity", "space_group": "R-3", "cell": {"a": 9.124, "c": 24.941}, "sites": [["Rb", "6c", 0, 0, 0.2766], ["Nb", "18f", 0.0472, 0.2032, 0.5476], ["V", "3a", 0, 0, 0], ["Cl", "18f", 0.0241, 0.233, 0.9427], ["Cl", "18f", 0.0426, 0.2451, 0.1672], ["Cl", "18f", 0.0543, 0.2388, 0.3882]]}}, "values": {"formation_energy_eV_per_atom": -1.668, "energy_above_hull_meV_per_atom": 0, "band_gap_eV": 1.14, "gap_is_direct": true, "least_direct_gap_eV": 1.14, "density_g_per_cm3": 3.75, "volume_Å3_per_atom": 23.28, "magnetic_order": "ferromagnetic", "kind_of_order_is_decided_in_this_method": false, "net_moment_μB_per_formula_unit": 3.0, "dimensions_of_bonding": 3, "is_polar": false, "nearest_neighbours_Å": {"Nb–Cl": 2.45, "V–Cl": 2.56, "Rb–Cl": 3.48}, "neighbours": {"Rb": "12 Cl at 3.48 to 3.55 Å [RbCl₁₂ anticuboctahedron]", "Nb": "5 Cl at 2.45 to 2.65 Å and 4 Nb (2 at 2.92 and 2 at 2.93 Å)", "V": "6 Cl at 2.56 Å [VCl₆ octahedron]", "Cl1": "1 V at 2.56 Å, 1 Nb at 2.65 Å (V–Cl–Nb 136°) and 1 Rb at 3.55 Å", "Cl2": "2 Nb at 2.45 and 2.46 Å (73° apart) and 1 Rb at 3.49 Å", "Cl3": "2 Nb at 2.46 and 2.47 Å (73° apart) and 2 Rb at 3.48 and 3.50 Å"}, "lowest_mixture_of_other_formulas": [{"formula": "Rb2Nb3Cl9", "space_group": "C2/m", "share_of_atoms": 0.518, "formation_energy_eV_per_atom": -1.769, "structure_is_from": "the Materials Project"}, {"formula": "Nb3Cl7", "space_group": "Cmce", "share_of_atoms": 0.37, "formation_energy_eV_per_atom": -1.528, "structure_is_from": "the Materials Project"}, {"formula": "VCl2", "space_group": "P-3m1", "share_of_atoms": 0.111, "formation_energy_eV_per_atom": -1.615, "structure_is_from": "the Materials Project"}], "energy_above_that_mixture_meV_per_atom": -5}, "notes_on_the_results": {"notes": ["Another state ties with parallel spins, which are shown by convention.", "Through its 5 Cl, Nb shares corners with 4 Nb (Nb–Cl–Nb 73°) and 1 V. Through its 6 Cl, V shares corners with 6 Nb. That count leaves out Rb.", "The magnetic order is undecided, since the lowest states are too close to rank with confidence. The spins lie 9.3 Å or more apart and hardly couple, so they would be paramagnetic at all but the lowest temperatures.", "Occupations of the d shells' natural orbitals, out of 1 for each spin, with U = 1 eV on V: V, majority 0.99 × 3, 0.14 × 2 and minority 0.11 × 2, 0.03 × 3.", "The band gap is direct, at the zone-boundary point k = (0, 0, 1.5). Both edges of the gap belong to the majority spin. The conduction bands are as low at a point near k = (0.36, −0.21, 1), to within 0.01 eV. Here k is in the reciprocal axes of the conventional cell."]}, "run_times": {"relaxation_and_ground_state": ["The learned potential PET-OMat, first guess at the structure, which DFT may not use (27 atoms): 13 s on 4 vCPUs (AMD EPYC).", "r²SCAN+U single point, 3 runs (27 atoms, 16 k-points): from 18 s (light settings) to 26 s (spin-polarised, light settings) on 4 vCPUs (AMD EPYC), summing to 67 s.", "r²SCAN+U single point, 6 runs (spin-polarised): from 11 s (27 atoms, 32 k-points, light settings) to 45 s (54 atoms, 32 k-points) on 16 vCPUs (AMD EPYC), summing to 2.6 min.", "r²SCAN+U relaxation (27 atoms, 50 k-points, spin-polarised, 5 steps): 33 s on 16 vCPUs (AMD EPYC).", "r²SCAN+U single point with band energies, 2 runs (27 atoms, 4×4×4 k-mesh, spin-polarised): 23 s (bands at 3 k-points) and 51 s (bands at 38 k-points) on 16 vCPUs (AMD EPYC).", "Together these used 75 vCPU-minutes."]}}